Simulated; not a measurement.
{"title": "HCl splitting its H–Cl bond, from starts over Mo and N, on bare β-Mo₂N(001)", "sort": "an etchant's dissociation", "process": "chemical etching, by neutral molecules or atoms in a vacuum, with no ions, light or solvent", "equation": "the surface + HCl(g) → Cl (on 1 Mo) + H (on 1 N)", "notation": "A star marks an atom that is bound to the rest of the solid, a dot a dangling bond, and (g) one molecule or atom in the gas.", "surface": "bare β-Mo₂N(001).", "molecules": ["HCl, hydrogen chloride"], "series": [{"series": "A molecule parts over two of the surface's atoms (the proton's relay: none; the surface: bare β-Mo₂N(001); the atoms to which its halves are drawn: Mo and N)", "what_changes": "the etchant", "here": "HCl"}, {"series": "A molecule parts over two of the surface's atoms (the etchant: HCl; the proton's relay: none; the atoms to which its halves are drawn: a cation and N)", "what_changes": "the surface and its site", "here": "bare β-Mo₂N(001); Mo and N"}], "method": {"slab": "The slab was cut from the bulk crystal, with 4 atomic layers. The lowest 2 are held at the bulk's places. The best arrangements from annealing with the learned potential PET-MAD-S were at most 0.01 eV lower in DFT. For this record DFT relaxed all but the 48 held atoms of the slab's 96 (Mo₆₄N₃₂), in a periodic cell of 12.01 by 12.01 Å at 90° (1.44 nm²) that is 22.5 Å high.", "dft": "Plane-wave PAW DFT, with a cutoff of 510 eV (around which the plane waves fade out), a 3×3 mesh of k-points centred on Γ, Gaussian smearing of 0.2 eV and a dipole correction. Each gas is one molecule in a box, at the same cutoff. Structures were converged on r²SCAN+rVV10's own forces, to 0.03 eV/Å unless a doubt says otherwise, by our optimiser, in which a learned potential only chooses the next point. Each energy is then a single point with a search for lower electronic states, magnetic ones included. The values in rev-vdW-DF2 and RPBE are such single points on r²SCAN+rVV10's structures, and not those methods' own minima or saddles. RPBE has no dispersion term, so can put a state that dispersion binds, as it does a large adsorbed molecule, far too high.", "search": "Paths were searched with the potential PET-MAD (PET-MAD-S 1.6, learned from r²SCAN without spin), with D3(BJ) added. From 4 choices of reacting atoms it relaxed 112 poses with the bonds half made, tried to climb from 17 of them to saddles, and drove the bonds from 10 other starts, and found 13 paths, repeats included. 2 of the lowest paths were then tried in DFT. The record gives one that runs downhill from the gas if there is one, and otherwise the lowest, preferring those without side reactions. A lower path, or another reaction altogether, may exist. Any barrier between the gas and the path's start wasn't searched for in DFT. Beside those counts, a second search from 35 new starts, with another learned potential, offered DFT one further path.", "zero_point_terms": "They are harmonic, from the vibrations of 10 atoms at and around the reacting bonds, with all the others held."}, "known_errors": ["This sort of step hasn't been checked against measurements. Where 17 saddles from the same search were set against experiments, mostly for small molecules on silicon and metals, r²SCAN+rVV10's energy from the gas was off by 0.38 eV on average (70% of their mean size), and too low in 16. In a related check of 14 measured bonds of H, O, Cl and I atoms to metals, r²SCAN+rVV10 overbound by a mean 12% (28% in the four with a halogen), where RPBE erred by 5%.", "In a random 44 steps with a whole barrier, a harder search from another seed moved that by a mean 0.04 eV (3%), and lowered no highest saddle by over 0.05 eV, but in two it found only a barrier 0.3 or 0.5 eV (5 or 48%) higher. Of eight with a partial or stray path, it lowered one by 1.05 eV (75% of those barriers' mean). Of 11 with no barrier, it gave a saddle in one. ", "Energies are electronic ones, extrapolated to no smearing, with no zero-point, thermal or entropy terms and no spin–orbit coupling. They hold for this slab and coverage, and the slab's size wasn't varied for this case."], "doubts": ["Some of these results are doubtful; see the notes after them."], "reacting_bonds": {"mechanism_searched": "The molecule's Cl is drawn towards Mo, but may end elsewhere. Its H is drawn towards N, but may end elsewhere.", "site_and_mechanism": "over two bonded atoms", "bonds_to_break": ["Cl97–H98"], "pairs_that_the_search_drew_together": ["Mo89–Cl97", "N84–H98"]}, "outcome": "No barrier was found along this path. DFT followed it downhill to the reacted state. It starts 0.48 eV below the reactants apart, with the gas's nearest atom 2.3 Å from one of the surface's. That took a rough scan of the bonds' lengths out of a shallow minimum, which rose by no more than 0.01 eV. The lowest product found is Cl (on 2 Mo) + H (on 1 N).", "values": [{"quantity": "barrier from the path's start to its end", "definition": "No saddle was found, in r²SCAN+rVV10. The other methods didn't test that.", "eV": {"r²SCAN+rVV10": 0.0}}, {"quantity": "adsorption energy", "definition": "The energy of the path's start less that of the reactants apart. It's negative where the gas binds, before it reacts. Only places near the reacting sites were searched.", "eV": {"r²SCAN+rVV10": -0.48, "rev-vdW-DF2": -0.4, "RPBE": 0.07}, "agreement": "The slab's 2 methods with dispersion agree on the sign, and span 0.08 eV, or 17% of r²SCAN+rVV10's value. RPBE, without dispersion, has the opposite sign to r²SCAN+rVV10.", "zero_point_term_to_add_eV": {"r²SCAN+rVV10": 0.03}}, {"quantity": "reaction energy", "definition": "The energy of the path's end less that of the reactants apart. It's negative where the step releases energy. The product is the minimum in which this path ends, and may not be the lowest.", "eV": {"r²SCAN+rVV10": -1.21, "rev-vdW-DF2": -0.97, "RPBE": -0.51}, "agreement": "The slab's 2 methods with dispersion agree on the sign, and span 0.24 eV, or 20% of r²SCAN+rVV10's value. RPBE, without dispersion, has the same sign as r²SCAN+rVV10.", "zero_point_term_to_add_eV": {"r²SCAN+rVV10": 0.12}}, {"quantity": "reaction energy to the lowest product found", "definition": "The energy of the same bond's splitting, to the lowest product found, which DFT met as it tried other paths and adsorbed forms, and relaxed again. No path to that product was calculated. This case's series take this value. Its route or site: over two bonded atoms. In it N85 is bonded to H98, Mo89, Mo90, Mo76 and Mo73; Mo89 is bonded to N60, N85, N84 and Cl97; Cl97 is bonded to Mo89 and Mo80; H98 is bonded to N85. The lowest product also has Mo52–N85 parted, which its energy includes.", "eV": {"r²SCAN+rVV10": -1.78, "rev-vdW-DF2": -1.53, "RPBE": -1.0}, "agreement": "The slab's 2 methods with dispersion agree on the sign, and span 0.25 eV, or 14% of r²SCAN+rVV10's value. RPBE, without dispersion, has the same sign as r²SCAN+rVV10."}], "notes": ["In rev-vdW-DF2 the atoms' moments differ much from r²SCAN+rVV10's in the surface before the step, the path's start and the path's end.", "In RPBE the atoms' moments differ much from r²SCAN+rVV10's in the surface before the step, the path's start and the path's end."], "states": {"about": "All of these are r²SCAN+rVV10's, unless a key names another method. An atom's number is its place in the cell, and a bonded neighbour is any atom within about 1.3 times the sum of the covalent radii, which at a saddle can be a mere contact. Energies count from the surface before the step, with any arriving gas far away. Stiff vibrations are the harmonic ones above 1300 cm⁻¹, of the atoms around the reacting bonds alone. Atoms' moments are Hirshfeld's. Where a molecule has no bound empty level, its LUMO is a state of its box. A d band's centre is taken from 10 eV below the Fermi level to 5 eV above. The dipole is the whole cell's, and is positive where its positive end is on top.", "in_order": [{"state": "the surface before the step", "is": "a minimum", "bonded_neighbours_Å": {"N84": "Mo96 2.14, Mo89 2.14, Mo80 2.16, Mo75 2.16, Mo51 2.18", "Mo89": "N60 1.99, N85 2.14, N84 2.14"}, "bader_charges_e": {"N84": -1.52, "Mo89": 0.94}, "moments_muB": {"cell": 0.0, "N84": 0.0, "Mo89": 0.01}, "work_function_eV": 3.78, "d_band_centres_from_the_fermi_level_eV": {"Mo89": -0.63}, "cell's_moment_by_method_muB": {"r²SCAN+rVV10": 0.0, "rev-vdW-DF2": 0.0, "RPBE": 0.0}, "dipole_e_Å": 0.29}, {"state": "the arriving gas", "is": "a molecule of HCl", "lengths_Å": {"Cl97–H98": 1.28}, "stiff_vibrations_per_cm": [2972], "bonded_neighbours_Å": {"Cl97": "H98 1.28", "H98": "Cl97 1.28"}, "bader_charges_e": {"Cl97": -0.29, "H98": 0.29}, "homo_lumo_gap_eV": {"r²SCAN+rVV10": 7.77}}, {"state": "the path's start", "is": "a minimum", "energy_eV": -0.48, "lengths_Å": {"Cl97–H98": 1.3, "Mo89–Cl97": 2.72, "N84–H98": 2.34}, "stiff_vibrations_per_cm": [2710], "bonded_neighbours_Å": {"N84": "Mo51 2.15, Mo75 2.16, Mo80 2.16, Mo96 2.16, Mo89 2.17", "Mo89": "N60 2.04, N85 2.15, N84 2.17, Cl97 2.72", "Cl97": "H98 1.30, Mo89 2.72", "H98": "Cl97 1.30"}, "bader_charges_e": {"N84": -1.55, "Mo89": 0.99, "Cl97": -0.34, "H98": 0.34, "sum over the atoms from the gas": -0.01}, "moments_muB": {"cell": 0.05, "N84": 0.0, "Mo89": 0.01, "Cl97": 0.0, "H98": 0.0}, "work_function_eV": 3.61, "dipole_e_Å": 0.43}, {"state": "the path's end", "is": "a minimum", "energy_eV": -1.21, "lengths_Å": {"Cl97–H98": 2.24, "Mo89–Cl97": 2.42, "N84–H98": 1.03}, "stiff_vibrations_per_cm": [3171], "bonded_neighbours_Å": {"N84": "H98 1.03, Mo96 2.15, Mo75 2.23, Mo80 2.23, Mo51 2.36, Mo89 2.40", "Mo89": "N85 2.06, N60 2.09, N84 2.40, Cl97 2.42", "Cl97": "Mo89 2.42", "H98": "N84 1.03"}, "bader_charges_e": {"N84": -1.53, "Mo89": 1.05, "Cl97": -0.67, "H98": 0.43, "sum over the atoms from the gas": -0.24}, "moments_muB": {"cell": 0.14, "N84": 0.0, "Mo89": 0.0, "Cl97": 0.0, "H98": 0.0}, "work_function_eV": 4.12, "dipole_e_Å": 0.02}]}, "structures": {"about": "Positions in Å of the reacting groups and the atoms that hold them, with the vacuum along +z. The minima and saddles are r²SCAN+rVV10's. The slab is periodic in its plane, so two bonded atoms may be printed a cell apart.", "the path's start": "Mo51 3.01 9.02 10.17; N60 4.50 10.51 10.05; Mo75 4.50 7.49 11.96; Mo80 1.48 10.50 11.96; N84 2.99 9.00 12.32; N85 6.03 12.03 12.33; Mo89 4.52 10.52 12.09; Mo96 1.48 7.48 12.07; Cl97 4.38 10.36 14.80; H98 3.47 9.46 14.57", "the path's end": "Mo51 2.98 8.99 10.23; N60 4.47 10.48 10.10; Mo75 4.48 7.46 11.96; Mo80 1.45 10.49 11.95; N84 3.00 9.00 12.59; N85 6.12 12.12 12.33; Mo89 4.66 10.68 12.17; Mo96 1.52 7.53 12.07; Cl97 4.52 10.73 14.58; H98 3.20 9.22 13.58"}, "notes_on_the_results": {"doubts": ["In r²SCAN+rVV10 this slab is slightly lower with weak magnetic moments, which may be an artefact of the functional."]}, "run_times": ["search for the step's paths with the learned potential PET-MAD and D3(BJ) (98 atoms): 1,300 s on 16 vCPUs (AMD EPYC).", "starts for a second search with the learned potential PET-MAD and D3(BJ) (98 atoms): 180 s on 8 vCPUs (AMD EPYC).", "searches for saddles and their ends with a learned potential, and not DFT (98 atoms): 21 s on one shared H100.", "single points on a second search's paths with the learned potential PET-MAD and D3(BJ) (98 atoms): 97 s on 4 vCPUs (AMD EPYC).", "r²SCAN+rVV10 relaxation, with the learned potential PET-MAD choosing the steps (96 atoms): 227 s on 16 vCPUs (AMD EPYC).", "r²SCAN+rVV10 single point, with a search for lower electronic states (96 atoms): 11,494 s on 16 vCPUs (Intel Xeon).", "r²SCAN+rVV10 relaxation of a molecule in the DFT code, with the learned potential PET-MAD choosing the steps (2 atoms): 11 s on 8 vCPUs (AMD EPYC).", "r²SCAN+rVV10 single point of a molecule in the DFT code, with a search for lower electronic states (2 atoms): 14 s on 8 vCPUs (AMD EPYC).", "r²SCAN+rVV10 search for saddles and their ends in the DFT code, with the learned potential PET-MAD choosing the steps (98 atoms): 5,506 s on 32 vCPUs (AMD EPYC).", "r²SCAN+rVV10 single point, with a search for lower electronic states, 5 runs (98 atoms): 1,321 to 4,662 s each on 32 vCPUs (AMD EPYC, Intel Xeon).", "r²SCAN+rVV10 relaxation, with the learned potential PET-MAD choosing the steps, 3 runs (98 atoms): 1,214 to 3,181 s each on 32 vCPUs (AMD EPYC, Intel Xeon).", "rev-vdW-DF2 single point, with a search for lower electronic states, 2 runs (96 to 98 atoms): 332 to 416 s each on 32 vCPUs (AMD EPYC 9755, Intel Xeon 6975P-C).", "RPBE single point, with a search for lower electronic states, 2 runs (96 to 98 atoms): 544 to 563 s each on 32 vCPUs (AMD EPYC 9755).", "rev-vdW-DF2 single point of a molecule in the DFT code, with a search for lower electronic states (2 atoms): 8 s on 8 vCPUs (AMD EPYC).", "RPBE single point of a molecule in the DFT code, with a search for lower electronic states (2 atoms): 5 s on 8 vCPUs (AMD EPYC).", "rev-vdW-DF2 single points on 2 structures in the DFT code, with a search for lower electronic states (98 atoms): 907 s on 32 vCPUs (AMD EPYC 9755).", "RPBE single points on 2 structures in the DFT code, with a search for lower electronic states (98 atoms): 1,135 s on 32 vCPUs (AMD EPYC 9755).", "r²SCAN+rVV10 force constants by finite differences in the DFT code, 2 runs (98 atoms): 6,651 to 7,434 s each on 32 vCPUs (AMD EPYC 9755).", "r²SCAN+rVV10 force constants by finite differences in the DFT code (2 atoms): 21 s on 8 vCPUs (AMD EPYC).", "r²SCAN+rVV10 force constants by finite differences in the DFT code (96 atoms): 1,874 s on 16 vCPUs (AMD EPYC)."]}